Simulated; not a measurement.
{"property": "binding energies and charge levels of a defect pair", "host": "silicon", "formula": "Si", "space_group": "Fd-3m", "defect": "In on a site of Si next to Pt on a site of Si", "symbol": "In_Si–Pt_Si", "method": "The defects' values and the gaps are calculated by DFT, and not measured. The main ones are the hybrid HSE06's, with r²SCAN's beside them where those were obtained. The program is the DFT code, a plane-wave PAW code, at 420 eV, with one mean-value k-point in each supercell. In every functional the cell is held at r²SCAN's lattice, and the host's sites and the distances between them are r²SCAN's. At each charge r²SCAN relaxed many starts in the small cell (sites, bonds made or broken, spins and random moves), and the best of those in the main cell. HSE06 then relaxed the best few at the charges that might be stable, with further starts where a carrier might settle on one atom. In the main cell the lowest states' energies add r²SCAN's change from that k-point to a 2×2×2 mesh. Charged cells have Kumagai and Oba's correction (Phys. Rev. B 89, 195205), by our own code, with the static permittivity. Band edges are the perfect crystal's in the same functional, a hybrid's from a coarse mesh plus r²SCAN's change to a fine one, and they aren't shifted to the measured gap. As a check of the size, r²SCAN's lowest structures were relaxed again in the large cell. There is no spin–orbit coupling, dispersion term or vibrational energy. Each run's spin is collinear and fixed. Open shells with no net spin were tried only on dangling bonds in a covalent crystal, or where some moments had turned over by themselves. Holes on separate anions were mostly tried only with parallel spins, so their net spin is undecided.", "known_error": "Against 60 measured levels of pairs, most of them in Si and none a deep one in an oxide, this method's HSE06 missed by 0.09 eV on average and by at most 0.42, so close levels or spins may be in the wrong order, and 14 of the 60 came out metastable or at or beyond a band's edge. Against 18 measured binding energies HSE06 missed by 0.21 eV on average and by at most 0.74, nearly always binding too strongly. Other functionals' values weren't checked against measurements. Levels in wide-gap oxides and nitrides are probably less sure, since they move with the share of exact exchange. The large cell moved about 95% of r²SCAN's levels and bindings by 0.09 eV or less, though it tends to move a layered host's further. Searching 61 defects again, with three times the random moves, found a lower state in HSE06 for 5 of them, by 0.2 to 0.5 eV, and at 7 of 183 stable charges.", "definitions": "The two parts are nearest neighbours of their kinds of site, and an interstitial lies beside its partner or on an atom beside it. A binding energy is the separate parts' energy less the pair's, so it's positive where they attract. At a fixed charge the parts share it in the cheapest way that their counted states allow, which may leave a hole (h⁺) or an electron (e⁻) to the crystal. At a given Fermi level each has its own stable charge, and electrons come and go at that level. A neutral defect is the lowest of its neutral state and its charged ones with their carriers given to the crystal, at the band's edge or self-trapped. Each charge has the lowest sites, shape and spin that were found for it, so a level may join states on unlike sites. Levels are thermodynamic. Stable charges, structures and unlabelled values are HSE06's. A level at or just beyond an edge is of a localised state, and may lie inside the real gap, above all where HSE06's is too narrow. Another functional's values are for the same charges, from its own valence band, and may lie outside its own gap. They're left out where no such state was obtained in it, or its lowest isn't counted. A state isn't counted if a carrier has over 30% of its weight spread on the far half of the atoms, so shallow, hydrogen-like levels are missing, and such a donor or acceptor shows as charged across the gap. Nor is one in which the host breaks down at an extreme charge, by joining its anions with more holes than the parts bring or by further atoms leaving their sites, though most that have a milder charge's shape do count, as do most pairs with v_O at +2. Such states weren't searched in full. A state's energy is its cell's less the perfect cell's, with its electrons exchanged at the valence band's top and no reservoir for its atoms. Its nearest atoms are in Å from its middle. An atom's moment is the spin in its share of the cell, which can be a neighbour's dangling bond's. A small v is a vacancy.", "notes_with_values_in_HSE06_unless_they_name_another_method": ["Some of these results are doubtful; see the notes after them."], "band_gap_eV": {"HSE06": 1.14, "r2SCAN": 0.77}, "binding_energies": {"at_fixed_charge": [{"reaction": "In_Si(0) + Pt_Si(+1) → In_Si–Pt_Si(+1)", "binding_eV": {"HSE06": 1.27}}, {"reaction": "In_Si(-1) + Pt_Si(+1) → In_Si–Pt_Si(0)", "binding_eV": {"HSE06": 0.99, "r2SCAN": 0.88, "r2SCAN_in_the_large_cell": 0.86}}, {"reaction": "In_Si(-1) + Pt_Si(0) → In_Si–Pt_Si(-1)", "binding_eV": {"HSE06": 0.67, "r2SCAN": 0.57, "r2SCAN_in_the_large_cell": 0.57}}], "by_fermi_level_in_HSE06": [{"fermi_level": "the valence band's top", "reaction": "In_Si(0) + Pt_Si(+2) + e⁻ → In_Si–Pt_Si(+1)", "binding_eV": {"HSE06": 1.22}}, {"fermi_level": "mid-gap", "reaction": "In_Si(-1) + Pt_Si(0) → In_Si–Pt_Si(0) + e⁻", "binding_eV": {"HSE06": 0.8}}, {"fermi_level": "the conduction band's bottom", "reaction": "In_Si(-1) + Pt_Si(-1) → In_Si–Pt_Si(-1) + e⁻", "binding_eV": {"HSE06": 0.36}}], "between_neutral_defects_in_HSE06": {"binding_eV": {"HSE06": 1.24}, "with_their_carriers_in_the_crystal": []}}, "stable_charges_in_HSE06": [1, 0, -1], "charge_transition_levels": [{"transition": "(+1/0)", "above_valence_band_eV": {"HSE06": 0.42, "r2SCAN": 0.27, "r2SCAN_in_the_large_cell": 0.27}, "below_conduction_band_in_HSE06_eV": 0.73}, {"transition": "(0/-1)", "above_valence_band_eV": {"HSE06": 0.71, "r2SCAN": 0.58, "r2SCAN_in_the_large_cell": 0.55}, "below_conduction_band_in_HSE06_eV": 0.43}], "parts_alone": {"In_Si": {"stable_charges_in_HSE06": [0, -1], "charge_transition_levels": [{"transition": "(0/-1)", "above_valence_band_eV": {"HSE06": 0.14}, "below_conduction_band_in_HSE06_eV": 1.01}]}, "Pt_Si": {"stable_charges_in_HSE06": [2, 1, 0, -1], "charge_transition_levels": [{"transition": "(+2/+1)", "above_valence_band_eV": {"HSE06": 0.05, "r2SCAN": -0.06, "r2SCAN_in_the_large_cell": -0.04}, "below_conduction_band_in_HSE06_eV": 1.09}, {"transition": "(+1/0)", "above_valence_band_eV": {"HSE06": 0.38, "r2SCAN": 0.27, "r2SCAN_in_the_large_cell": 0.26}, "below_conduction_band_in_HSE06_eV": 0.76}, {"transition": "(0/-1)", "above_valence_band_eV": {"HSE06": 0.84, "r2SCAN": 0.63, "r2SCAN_in_the_large_cell": 0.67}, "below_conduction_band_in_HSE06_eV": 0.3}]}}, "states": [{"method": "HSE06, with r²SCAN's change to the finer mesh in its energy", "charge": 1, "stable_for_fermi_levels_eV": [0.0, 0.42], "net_spin_μB": 0, "structure": "One Pt lies on a 4-fold site of Si, with 3 Si at 2.34 to 2.35 Å and 1 In at 2.63 Å. One In lies on a 4-fold site of Si, with 3 Si at 2.54 Å and 1 Pt at 2.63 Å. Those two atoms are 2.63 Å apart.", "energy_eV": {"HSE06": -16853.472}, "of_which_Kumagai_Oba_correction_eV": 0.165, "nearest_atoms": ["Pt 0.77 -0.75 0.75", "In -0.77 0.75 -0.75", "Si -0.69 -2.04 2.04", "Si 2.05 0.70 2.08", "Si 2.05 -2.08 -0.70", "Si -2.17 2.16 0.83", "Si -2.17 -0.83 -2.16", "Si 0.82 2.15 -2.15"]}, {"method": "HSE06, with r²SCAN's change to the finer mesh in its energy", "charge": 0, "stable_for_fermi_levels_eV": [0.42, 0.71], "net_spin_μB": 1, "structure": "One Pt lies on a 4-fold site of Si, with 3 Si at 2.32 to 2.34 Å and 1 In at 2.64 Å. One In lies on a 4-fold site of Si, with 3 Si at 2.53 to 2.54 Å and 1 Pt at 2.64 Å. Those two atoms are 2.64 Å apart. Its largest moments, in μB, are 0.21 on Si and 0.20 on Pt.", "energy_eV": {"HSE06": -16853.056}, "of_which_Kumagai_Oba_correction_eV": 0, "nearest_atoms": ["Pt -0.72 0.78 -0.78", "In 0.72 -0.78 0.78", "Si -2.04 -0.78 -1.89", "Si -2.04 1.89 0.78", "Si 0.84 2.02 -2.01", "Si -0.77 -2.23 2.23", "Si 2.18 0.73 2.21", "Si 2.18 -2.21 -0.73"]}, {"method": "HSE06, with r²SCAN's change to the finer mesh in its energy", "charge": -1, "stable_for_fermi_levels_eV": [0.71, 1.14], "net_spin_μB": 0, "structure": "One Pt lies 0.44 Å from a 4-fold site of Si, with 3 Si at 2.29 to 2.33 Å and 1 In at 2.64 Å. One In lies on a 4-fold site of Si, with 3 Si at 2.54 to 2.55 Å and 1 Pt at 2.64 Å. Those two atoms are 2.64 Å apart.", "energy_eV": {"HSE06": -16852.347}, "of_which_Kumagai_Oba_correction_eV": 0.025, "nearest_atoms": ["Pt 0.82 0.77 0.69", "In -0.82 -0.77 -0.69", "Si 1.68 -0.85 2.07", "Si -0.82 1.73 1.98", "Si 1.89 2.01 -0.96", "Si -2.31 -2.27 0.72", "Si -2.29 0.65 -2.20", "Si 0.61 -2.25 -2.20"], "next_state_found": {"method": "HSE06, with r²SCAN's change to the finer mesh in its energy", "higher_by_eV": {"HSE06": 0.11}, "net_spin_μB": 2, "structure": "One Pt lies 0.37 Å from a 4-fold site of Si, with 3 Si at 2.32 Å and 1 In at 2.63 Å. One In lies on a 4-fold site of Si, with 3 Si at 2.54 Å and 1 Pt at 2.63 Å. Those two atoms are 2.63 Å apart. Its largest moments, in μB, are 0.43 on Pt, 0.23 on Si, 0.23 on Si and 0.23 on Si."}}, {"method": "HSE06, with r²SCAN's change to the finer mesh in its energy", "charge": -2, "stable_for_fermi_levels_eV": null, "net_spin_μB": 1, "structure": "One Pt lies 0.48 Å from a 4-fold site of Si, with 3 Si at 2.29 to 2.30 Å and 1 In at 2.62 Å. One In lies on a 4-fold site of Si, with 3 Si at 2.55 Å and 1 Pt at 2.62 Å. Those two atoms are 2.62 Å apart. Its largest moments, in μB, are 0.23 on Pt, 0.17 on Si and 0.10 on Si.", "energy_eV": {"HSE06": -16851.019}, "of_which_Kumagai_Oba_correction_eV": 0.244}], "search": {"charges_tried": [-5, -4, -3, -2, -1, 0, 1, 2, 3], "r2SCAN_relaxations_in_the_small_cell": 387, "r2SCAN_relaxations_in_the_main_cell": 20, "HSE06_relaxations": 8}, "host_crystal": {"lattice": "relaxed in r²SCAN", "primitive_cell_Å": ["0.0000 2.7221 -2.7221", "-2.7221 -2.7221 0.0000", "0.0000 2.7221 2.7221"], "atoms_Å": ["Si -2.0415 0.6805 -2.0416", "Si -0.6805 2.0416 2.0416"], "static_permittivity_in_r2SCAN_xx_yy_zz": [11.7, 11.7, 11.7], "supercells": {"small": {"atoms": 64, "nearest_image_Å": 10.9}, "main": {"atoms": 216, "nearest_image_Å": 16.3, "matrix": [[-3, -6, -3], [-3, 0, 3], [-3, 0, -3]], "k_point": [0.23, -0.23, -0.25]}, "large": {"atoms": 512, "nearest_image_Å": 21.8}}}, "notes_on_the_results": {"notes_with_values_in_HSE06_unless_they_name_another_method": ["Pt_Si(0) has another spin within 0.1 eV, so its spin is undecided.", "Pt_Si(-1) has another spin within 0.1 eV, so its spin is undecided."]}, "run_times": ["search of many r²SCAN relaxations, four at a time, in the small cell, 13 runs (64 atoms): 518 to 1,046 s each on 16 vCPUs (AMD EPYC).", "r²SCAN relaxation, in the main cell, 24 runs: 70 to 368 s each on 8 vCPUs (AMD EPYC, Intel Xeon).", "HSE06 band edges, in the primitive cell (2 atoms): 7 s on 32 vCPUs (AMD EPYC).", "r²SCAN band edges, in the primitive cell, 2 runs (2 atoms): 6 to 14 s each on 32 vCPUs (AMD EPYC).", "HSE06 relaxation, in the main cell, 9 runs: 7 to 23 s each on one H100.", "r²SCAN single point, in the main cell on 2×2×2 k-points, 15 runs: 87 to 318 s each on 16 vCPUs (AMD EPYC).", "r²SCAN single point, in the main cell, 5 runs: 76 to 169 s each on 8 vCPUs (AMD EPYC).", "r²SCAN relaxation, in the large cell: 113 s on 32 vCPUs (AMD EPYC).", "r²SCAN relaxation, in the large cell, 3 runs: 9 to 17 s each on one H100."]}